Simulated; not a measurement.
{"formula": "KWO2F3", "space_group": "Imma", "property": "spin–orbit splittings at the band edges", "method": {"name": "r²SCAN with spin–orbit coupling", "program": "dft", "known_error": "In our tests on 11 semiconductors with no atom heavier than tellurium, r²SCAN's split-off energies were typically 5% under the measured ones (in Carrier and Wei, arXiv:cond-mat/0403409), while its gaps are usually too narrow, and its spin splittings have had only one test against measurement (Sakano et al., arXiv:1205.3005)."}, "notes": ["The bands, and so the gap, were made self-consistent with spin–orbit coupling, with no atom moved.", "The crystal has an inversion, which with time reversal keeps every level twofold, so no band's spins are split.", "Coordinates of k are in the reciprocal axes of the conventional cell.", "The remaining notes are on the crystal's structure and ground state.", "In a wide-gap oxide of Ti, V, Nb, Ta, Mo or W, the gap in r²SCAN is typically 0 to 15% below the measured edge of absorption, by our tests.", "With spin–orbit coupling a gap in r²SCAN is usually too narrow, so it needn't be nearer the real one than the gap without."], "structure": {"cell": {"a": 5.522, "b": 6.3, "c": 13.047}, "sites": [["K", "4e", 0, 0.25, 0.6316], ["W", "4e", 0, 0.25, 0.1244], ["O", "8i", 0.2412, 0.25, 0.0416], ["F", "4c", 0.25, 0.25, 0.25], ["F", "8h", 0, 0.0426, 0.838]], "relaxed_in": "r²SCAN", "starting_structure": "a calculated one, made by putting other elements into a structure from the Materials Project or the Crystallography Open Database and relaxing it with the learned potential PET-OMat"}, "values": {"r²SCAN_gap_without_the_coupling_eV": 4.58, "r²SCAN_gap_with_the_coupling_eV": 4.44, "valence_top_at": "zone-boundary point k = (0, 0, 1)", "conduction_bottom_at": "near k = (0, 0.42, 0)", "valence_spin_splitting_meV": 0, "valence_spin_splitting_coefficient_α_eV_Å": 0, "conduction_spin_splitting_meV": 0, "conduction_spin_splitting_coefficient_α_eV_Å": 0}, "ground_state": {"method": "r²SCAN", "program": "dft", "energy_above_hull_meV_per_atom": 18, "magnetic_order": "none"}, "notes_on_the_results": {"notes": ["Without the coupling, neither edge is a threefold level that lies clear of the other bands, so no split-off energy is given."]}, "run_times": {"this_property": ["r²SCAN+SOC single point with band energies (14 atoms, 48 k-points, with a search for the band edges over many further k-points): 24 s on 16 vCPUs (Intel Xeon)."]}}